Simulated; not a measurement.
{"material": "amorphous Ge₃₂Se₃₀S₂₈Te₁₀", "family": "selector and phase-change alloys", "design": {"base": "Ge", "second": "Se", "second_percent": 30, "third": "S", "third_percent": 28, "fourth": "Te", "fourth_percent": 10}, "nominal_atomic_percent": {"Ge": 32.0, "S": 28.0, "Se": 30.0, "Te": 10.0}, "method": "One cell of this glass, which learned potentials quenched from the melt and DFT then relaxed. One cell's values scatter about the glass's. The melts were cooled under a load, which was chosen to bring six trial glasses near their measured densities. So fast a quench leaves more disorder than a real glass has, and the composition may really crystallise or unmix. VASP then calculated the cells in r²SCAN+rVV10 at one k-point, without spin. A cell counts as relaxed if no force is over 0.15 eV/Å. A learned potential proposes how the ions follow a strain or a field, and directions in which it slides are pinned. That can leave one cell's modulus a fifth too high. The moduli are Voigt's averages, an upper bound. Neighbours are counted within 0.4 Å of the sum of their covalent radii but not across four-membered rings, and their means are over the atoms. The mean bond length averages each kind of bond's median. The formation energy is from the elements' crystals and molecules, whose runs had their own cutoff and k-meshes, with no correction. The electrons' responses are plain r²SCAN's. The spectrum is of independent electrons on a finer mesh, with the empty bands raised by HSE06's shift. Tauc's line is fitted where α is 100,000 to 400,000 per cm. The index is at 1550 nm, from that spectrum alone. The index leaves out the defects' absorption, below the Tauc gap or under 0.25 eV in r²SCAN. A nearly gapless cell's index can be a fifth from the others'.", "check_against_measurements": {"summary": "Against measurements on chalcogenide films and glasses, this method's mean error, and its root-mean-square error in a change, were: density 3% low and 4% (32 cases, and 1 with no value); Young's modulus 14% low and 20% (32 cases); index 7% high and 11% (18 cases); dielectric constant κ 4% high and 24% (8 cases, and 2 with no value); Tauc gap 22% low and 29% (27 cases). Over amorphous materials of all sorts, they were 1% high and 2% for 50 bond lengths, and 1% high and 13% for 53 coordination numbers. Between like materials the Tauc gap did no better than predicting no change. There were too few cases to judge dielectric constant κ. No formation energy or thermal conductivity was compared.", "properties": {"density": {"bar": "met", "least_change_taken_as_resolved": "10%"}, "Young's modulus": {"bar": "missed, with an error in a change of 20%, against a bar of 13% and 44% for predicting no change", "least_change_taken_as_resolved": "22%"}, "refractive index": {"bar": "missed, with an error in a change of 11%, against a bar of 3.5% and 22% for predicting no change", "least_change_taken_as_resolved": "13%"}, "mean bond length": {"bar": "missed, with an error in a change of 2.7% among films, against a bar of 2% and 22% for predicting no change", "least_change_taken_as_resolved": "4%"}, "mean coordination number": {"bar": "missed, with an error in a change of 13% (15% among films), against a bar of 10% and 69% for predicting no change", "least_change_taken_as_resolved": "17%"}}, "failed": {"Tauc gap, between like materials": "an error in a change of 29%, against a bar of 9% and 24% for predicting no change"}}, "atoms_in_the_cell": {"Ge": 32, "S": 28, "Se": 30, "Te": 10}, "density_g_per_cm3": 3.834, "youngs_modulus_gpa": 16.887, "mean_coordination": 2.6, "mean_bond_length_angstrom": 2.354, "formation_energy_ev_per_atom": -0.211, "static_dielectric_constant": 8.69, "refractive_index": 2.446, "tauc_gap_ev": 1.393, "bulk_modulus_gpa": 10.852, "shear_modulus_gpa": 6.806, "electronic_dielectric_constant": 5.863, "hse06_gap_between_levels_at_gamma_ev": 1.604, "failures": [], "structure_from_the_learned_potential": {"cubic_cell_side_angstrom": 14.213, "positions_angstrom": {"Ge": [[0.849, 4.373, 12.557], [5.325, 7.121, 8.228], [1.484, 12.165, 8.286], [7.462, 12.034, 6.257], [5.541, 4.739, 10.865], [3.781, 2.308, 12.391], [3.012, 7.171, 10.793], [7.381, 0.444, 3.679], [7.697, 9.806, 13.728], [10.226, 7.699, 13.021], [11.496, 1.782, 10.276], [4.808, 13.304, 8.198], [8.197, 6.449, 1.378], [0.181, 0.569, 3.464], [11.856, 12.935, 2.044], [13.154, 2.951, 4.846], [11.364, 8.926, 9.728], [4.188, 10.217, 0.646], [13.999, 6.399, 4.062], [12.366, 12.449, 10.255], [7.445, 4.0, 4.159], [9.821, 4.933, 10.192], [5.759, 2.104, 6.453], [11.182, 2.87, 7.62], [9.018, 12.681, 1.206], [2.95, 9.226, 3.055], [12.744, 10.964, 7.26], [9.431, 10.06, 6.94], [4.168, 10.135, 9.71], [1.037, 1.448, 13.608], [1.202, 12.013, 1.492], [13.812, 6.537, 0.924]], "S": [[3.858, 3.334, 10.413], [2.803, 9.33, 11.306], [8.555, 11.722, 8.158], [12.839, 13.262, 3.979], [2.606, 3.664, 13.88], [0.57, 1.499, 5.46], [2.81, 0.369, 12.527], [10.716, 4.986, 8.035], [5.647, 10.5, 13.226], [10.405, 0.225, 1.201], [7.598, 3.38, 6.273], [11.311, 10.289, 5.721], [8.299, 8.383, 12.124], [0.364, 11.818, 6.368], [11.105, 10.715, 11.033], [5.261, 12.034, 6.402], [13.298, 4.759, 13.871], [7.928, 10.047, 5.307], [9.79, 1.578, 8.809], [11.081, 2.393, 5.448], [3.156, 6.715, 8.62], [6.503, 5.346, 8.971], [11.11, 3.515, 11.557], [0.393, 2.499, 11.576], [9.846, 5.822, 14.192], [4.528, 10.813, 2.778], [3.416, 8.183, 1.089], [6.0, 8.923, 9.389]], "Se": [[5.032, 12.253, 10.323], [8.77, 13.814, 5.356], [13.782, 4.953, 5.905], [5.222, 0.933, 4.46], [11.558, 6.958, 11.154], [13.203, 2.206, 8.67], [1.431, 6.018, 2.364], [2.646, 14.199, 7.897], [0.859, 6.364, 11.292], [11.731, 12.929, 8.09], [7.86, 8.813, 1.661], [0.323, 8.281, 5.34], [0.522, 12.303, 10.478], [11.403, 9.238, 0.214], [5.8, 7.259, 5.993], [8.359, 2.383, 2.713], [0.783, 10.258, 3.016], [12.133, 6.54, 2.618], [2.164, 13.949, 2.528], [4.755, 6.512, 12.199], [6.828, 13.181, 1.9], [10.287, 11.262, 2.61], [11.662, 14.145, 11.759], [6.349, 0.871, 8.386], [8.915, 11.8, 13.248], [13.414, 9.095, 8.611], [2.761, 10.238, 7.84], [2.529, 11.548, 13.828], [13.427, 12.603, 0.302], [9.539, 8.205, 8.387]], "Te": [[13.296, 2.598, 2.292], [3.631, 3.574, 6.795], [7.506, 3.705, 12.234], [6.095, 1.522, 13.153], [6.171, 4.907, 0.805], [13.746, 8.727, 13.688], [2.931, 7.827, 5.282], [2.948, 3.632, 4.166], [8.896, 6.111, 3.874], [5.179, 5.306, 3.486]]}}, "structure_relaxed_by_dft": {"cubic_cell_side_angstrom": 14.381, "positions_angstrom": {"Ge": [[0.815, 4.621, 12.654], [5.389, 7.211, 8.328], [1.588, 12.252, 8.312], [7.634, 12.163, 6.389], [5.576, 4.831, 10.98], [3.643, 2.43, 12.446], [3.139, 7.337, 10.972], [7.46, 0.38, 3.79], [7.746, 9.847, 13.967], [10.348, 7.819, 13.195], [11.705, 1.788, 10.305], [4.887, 13.425, 8.237], [8.287, 6.483, 1.41], [0.168, 0.592, 3.488], [12.032, 13.033, 2.126], [13.271, 2.982, 4.867], [11.604, 9.118, 9.97], [4.19, 10.315, 0.637], [14.141, 6.466, 4.024], [12.7, 12.613, 10.373], [7.525, 3.981, 4.199], [9.86, 4.956, 10.385], [5.796, 2.061, 6.479], [11.206, 2.827, 7.656], [9.162, 12.736, 1.332], [2.923, 9.366, 3.082], [12.988, 11.053, 7.404], [9.64, 10.214, 7.124], [4.278, 10.269, 9.782], [0.791, 1.658, 13.549], [1.258, 12.177, 1.537], [13.927, 6.645, 0.908]], "S": [[3.831, 3.502, 10.489], [2.917, 9.511, 11.407], [8.773, 11.928, 8.285], [13.017, 13.434, 4.051], [2.484, 3.751, 13.981], [0.549, 1.548, 5.476], [2.601, 0.519, 12.575], [10.392, 4.843, 8.133], [5.67, 10.402, 13.363], [10.551, 0.116, 1.246], [7.64, 3.342, 6.325], [11.518, 10.401, 5.884], [8.414, 8.523, 12.299], [0.435, 11.843, 6.426], [11.381, 10.96, 11.232], [5.428, 12.051, 6.536], [13.395, 4.914, 13.948], [8.137, 10.155, 5.481], [10.052, 1.3, 8.85], [11.184, 2.413, 5.459], [3.227, 6.798, 8.812], [6.591, 5.453, 9.112], [11.083, 3.432, 11.634], [0.378, 2.829, 11.509], [9.908, 5.903, 14.324], [4.548, 10.917, 2.771], [3.312, 8.315, 1.091], [6.094, 9.027, 9.486]], "Se": [[5.048, 12.424, 10.399], [8.884, 13.98, 5.476], [13.877, 5.022, 5.874], [5.27, 0.804, 4.543], [11.716, 7.119, 11.338], [13.316, 2.481, 8.678], [1.385, 6.043, 2.332], [2.723, 14.287, 7.834], [0.954, 6.722, 11.615], [12.024, 13.061, 8.204], [7.936, 8.852, 1.732], [0.323, 8.339, 5.333], [0.685, 12.41, 10.529], [11.503, 9.329, 0.269], [5.843, 7.309, 6.08], [8.381, 2.313, 2.752], [0.778, 10.446, 3.086], [12.25, 6.62, 2.598], [2.161, 14.164, 2.539], [4.856, 6.583, 12.383], [6.972, 13.231, 2.036], [10.472, 11.365, 2.753], [12.154, 0.026, 11.845], [6.397, 0.848, 8.439], [8.97, 11.849, 13.55], [13.653, 9.234, 8.812], [2.883, 10.333, 7.892], [2.604, 11.774, 14.021], [13.61, 12.73, 0.378], [9.766, 8.404, 8.633]], "Te": [[13.42, 2.616, 2.306], [3.698, 3.56, 6.807], [7.481, 3.65, 12.312], [5.885, 1.643, 13.386], [6.288, 4.897, 0.84], [13.873, 8.9, 13.963], [2.92, 7.941, 5.281], [3.077, 3.679, 4.163], [9.018, 6.078, 3.91], [5.305, 5.373, 3.558]]}}, "run_times": ["melt and quench on a learned NEP in LAMMPS, and an anneal on PET-MAD-S 1.6, 6 runs (100 atoms): 1,600 to 1,652 s each on 4 vCPUs (AMD EPYC).", "r²SCAN+rVV10 relaxation in VASP, 6 runs (100 atoms): 249 to 2,885 s each on 16 vCPUs (AMD EPYC, Intel Xeon).", "r²SCAN response to a field in VASP, 4 runs (100 atoms): 2,132 to 4,322 s each on 16 vCPUs (AMD EPYC).", "r²SCAN+rVV10 force constants in VASP, 4 runs (100 atoms): 558 to 944 s each on 16 vCPUs (AMD EPYC, Intel Xeon).", "r²SCAN+rVV10 elastic constants in VASP, 6 runs (100 atoms): 989 to 2,012 s each on 16 vCPUs (AMD EPYC).", "HSE06 levels in VASP, 4 runs (100 atoms): 145 to 195 s each on 16 vCPUs (AMD EPYC, Intel Xeon).", "r²SCAN optical spectrum in VASP, 4 runs (100 atoms): 515 to 735 s each on 16 vCPUs (AMD EPYC, Intel Xeon)."]}